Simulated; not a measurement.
{"formula": "Sc5CCl8", "space_group": "C2/m", "property": "relaxed structure and formation energy", "method": {"name": "r²SCAN", "program": "dft", "known_error": "On oxides and halides in our tests, it missed measured formation enthalpies by 0.07 eV per atom and volumes by 1% on average. Its competing phases and elements may have used any of our builds. Put on one zero, their energies agreed within 0.13 meV per atom in nine of ten, but about one magnetic run in fifty ended in another state."}, "notes": ["A learned potential took the relaxation's first steps, and DFT finished it. No distortion of lower symmetry was looked for, except any that an order of spins or orbitals brings, so the crystal may be unstable against one.", "The hull is built from a list of measured and predicted phases of these elements, in the same method. Most of those were relaxed by a learned potential and then loosely by DFT, which in a few left the potential's cell as it was.", "In our tests the cohesive energies of 22 transition metals missed by 0.4 eV per atom on average, and a compound carries its elements' errors in proportion.", "The states at the Fermi level are averaged over about 0.1 eV.", "A label such as Sc1 counts that element's sites, in the structure's order.", "The formation energy is relative to hcp Sc (ferromagnetic in r²SCAN, unlike the real metal; the moments lower that metal by about 40 meV per Sc atom), graphite and Cl₂ molecules.", "Our list of phases has no other structure of this formula, so none was compared."], "values": {"formation_energy_eV_per_atom": -2.124, "energy_above_hull_meV_per_atom": 5, "cohesive_energy_eV_per_atom": 4.85, "band_gap_eV": 0.0, "states_at_fermi_level_per_eV_per_atom": 0.31, "unenhanced_sommerfeld_coefficient_mJ_per_K2_per_mol_of_atoms": 0.72, "density_g_per_cm3": 2.94, "volume_Å3_per_atom": 21.02, "magnetic_order": "none", "dimensions_of_bonding": 3, "is_polar": false, "nearest_neighbours_Å": {"Sc–C": 2.22, "Sc–Cl": 2.54}, "neighbours": {"Sc1": "6 Cl (4 at 2.54 and 2 at 2.55 Å) [ScCl₆ octahedron]", "Sc2": "1 C at 2.22 Å, 5 Cl (2 at 2.54, 2 at 2.55 and 1 at 2.87 Å) and 4 Sc at 3.22 Å [ScCCl₅ octahedron, uneven bonds, angles 82 to 98°]", "Sc3": "2 C at 2.33 Å (99° apart), 4 Cl (2 at 2.58 and 2 at 2.69 Å) and 5 Sc (1 at 3.03 and 4 at 3.22 Å) [ScC₂Cl₄ octahedron, angles 82 to 99°]", "C": "6 Sc (2 at 2.22 and 4 at 2.33 Å)", "Cl1": "3 Sc (1 at 2.55 and 2 at 2.69 Å)", "Cl2 and Cl3": "3 Sc at 2.54 to 2.58 Å", "Cl4": "3 Sc (2 at 2.54 and 1 at 2.87 Å, the nearest two 88° apart)"}, "lowest_mixture_of_other_formulas": [{"formula": "Sc4CCl6", "space_group": "Pbam", "share_of_atoms": 0.524, "formation_energy_eV_per_atom": -2.098, "structure_is_by_analogy": true}, {"formula": "Sc7CCl12", "space_group": "R3", "share_of_atoms": 0.476, "formation_energy_eV_per_atom": -2.163, "structure_is_by_analogy": true}], "energy_above_that_mixture_meV_per_atom": 5}, "structure": {"cell": {"a": 17.993, "b": 3.533, "c": 12.121, "beta": 130.18}, "sites": [["Sc", "2a", 0, 0, 0], ["Sc", "4i", 0.1609, 0, 0.6718], ["Sc", "4i", 0.4894, 0, 0.6143], ["C", "2c", 0, 0, 0.5], ["Cl", "4i", 0.0256, 0, 0.2331], ["Cl", "4i", 0.3016, 0, 0.437], ["Cl", "4i", 0.3271, 0, 0.1662], ["Cl", "4i", 0.3687, 0, 0.8938]], "relaxed_in": "r²SCAN", "before_relaxation": {"source": "a calculated one from the Materials Project", "space_group": "C2/m", "cell": {"a": 17.973, "b": 3.544, "c": 12.12, "beta": 130.09}, "sites": [["Sc", "2a", 0, 0, 0], ["Sc", "4i", 0.1607, 0, 0.6727], ["Sc", "4i", 0.4885, 0, 0.6135], ["C", "2c", 0, 0, 0.5], ["Cl", "4i", 0.0278, 0, 0.2344], ["Cl", "4i", 0.3005, 0, 0.435], ["Cl", "4i", 0.3282, 0, 0.1655], ["Cl", "4i", 0.3691, 0, 0.8964]]}}, "notes_on_the_results": {"notes": ["Through its 6 Cl, Sc1 shares edges with 2 Sc, and corners with 8 Sc (Sc–Cl–Sc 134 to 137°). Through its 1 C and 5 Cl, Sc2 shares edges with 6 Sc, and corners with 3 Sc (Sc–C/Cl–Sc 134 to 180°). Through its 2 C and 4 Cl, Sc3 shares edges with 7 Sc, and corners with 4 Sc (Sc–C/Cl–Sc 137 to 180°).", "The relaxed crystal is itself among the listed phases, one from the Materials Project, and the Materials Project or the COD lists a sample in its space group.", "Weak moments appear on a coarse mesh of k-points, but not on the finest."]}, "run_times": {"relaxation_and_ground_state": ["r²SCAN single point, 3 runs (14 atoms): from 13 s (96 k-points, light settings) to 19 s (40 k-points, spin-polarised) on 4 vCPUs (AMD EPYC), summing to 46 s.", "r²SCAN single point, 14 runs: from 9 s (14 atoms, 96 k-points, spin-polarised, light settings) to 32 s (14 atoms, 320 k-points, spin-polarised) on 16 vCPUs (AMD EPYC), summing to 4.0 min.", "r²SCAN relaxation, 5 runs (14 atoms): from 11 s (135 k-points, 5 steps) to 35 s (320 k-points, spin-polarised, 4 steps) on 16 vCPUs (AMD EPYC), summing to 96 s.", "r²SCAN single point with band energies (14 atoms, 180 k-points, bands at 214 k-points): 18 s on 16 vCPUs (AMD EPYC).", "Together these used 98 vCPU-minutes."]}}